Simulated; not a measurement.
{"formula": "BeS", "space_group": "F-43m", "property": "band gap under pressure", "method": {"name": "r²SCAN, from cells of slightly less and more volume with the shape and atoms relaxed, at 0 K", "program": "dft", "known_error": "In our tests of r²SCAN on nine mostly stiff crystals without moments, the gap's dE/d ln V was on average 1.0 eV from the measured one and its dE/dP 7 meV per GPa, though a soft crystal's error per GPa can be many times that."}, "notes": ["The remaining notes are on the crystal's structure and ground state.", "The gap in r²SCAN is typically 20 to 30% too narrow, by our tests."], "caution": "Some of these results are doubtful; see the notes after them.", "structure": {"cell": {"a": 4.869}, "sites": [["Be", "4a", 0, 0, 0], ["S", "4c", 0.25, 0.25, 0.25]], "relaxed_in": "r²SCAN", "starting_structure": "a measured one from the Crystallography Open Database"}, "values": {"gap_slope_with_pressure_meV_per_GPa": -22.5, "gap_slope_with_log_volume_eV": 2.19, "least_direct_gap_slope_with_log_volume_eV": null, "hydrostatic_bulk_modulus_GPa": 97.5}, "measured": ["The measured bulk modulus is 105 GPa, by compression (quoted by Ayirizia et al., Materials, 2021).", "Crystals usually soften as they warm, so a modulus that is measured at room temperature tends to lie below the true one at 0 K.", "Measured: bulk modulus 105 GPa."], "ground_state": {"method": "r²SCAN", "program": "dft", "energy_above_hull_meV_per_atom": 0, "band_gap_eV": 3.59, "magnetic_order": "none"}, "notes_on_the_results": {"notes": ["With 2% less and more volume (steps of 0.02 in ln V), and the shape and atoms relaxed, the pressure changes by +2.02 and −1.88 GPa, which is a bulk modulus of 97.5 GPa.", "The r²SCAN gap changes by −45 meV when squeezed and by +43 meV when stretched, so dE/d ln V is 2.19 eV and dE/dP is −22.5 meV per GPa.", "The least direct gap changes by −1 meV when squeezed and by −8 meV when stretched. Those make no single slope. The squeezed side alone gives a dE/d ln V of 0.06 eV and the stretched side −0.39, and neither counts as a result."]}, "run_times": {"this_property": ["r²SCAN relaxation in a fixed cell, 3 runs (2 atoms, 11×11×11 k-mesh, 1 step): 4 to 5 s each on 4 vCPUs (Intel Xeon), summing to 13 s.", "r²SCAN single point with band energies, 3 runs (2 atoms, 7×7×7 k-mesh, bands at 49 k-points): 1 s each on 4 vCPUs (AMD EPYC), summing to 3 s.", "Together these used 64 vCPU-seconds."]}}